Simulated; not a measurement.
{"formula": "ZrTi2Si", "space_group": "Cmcm", "property": "relaxed structure and formation energy", "method": {"name": "r²SCAN", "program": "dft", "known_error": "On alloys and other crystals with few anions or none in our tests, it missed measured formation enthalpies by 0.05 eV per atom and volumes by 1.5% on average. Its competing phases and elements may have used any of our builds. Put on one zero, their energies agreed within 0.13 meV per atom in nine of ten, but about one magnetic run in fifty ended in another state."}, "notes": ["A learned potential took the relaxation's first steps, and DFT finished it. No distortion of lower symmetry was looked for, except any that an order of spins or orbitals brings, so the crystal may be unstable against one.", "The hull is built from a list of measured and predicted phases of these elements, in the same method. Most of those were relaxed by a learned potential and then loosely by DFT, which in a few left the potential's cell as it was.", "In our tests the cohesive energies of 22 transition metals missed by 0.4 eV per atom on average, and a compound carries its elements' errors in proportion.", "The states at the Fermi level are averaged over about 0.1 eV.", "The formation energy is relative to ω-Zr (lower in r²SCAN than its usual form), ω-Ti (lower in r²SCAN than its usual form) and diamond Si.", "Our list of phases has no other structure of this formula, so none was compared."], "values": {"formation_energy_eV_per_atom": -0.548, "energy_above_hull_meV_per_atom": 83, "cohesive_energy_eV_per_atom": 5.48, "band_gap_eV": 0.0, "states_at_fermi_level_per_eV_per_atom": 0.93, "unenhanced_sommerfeld_coefficient_mJ_per_K2_per_mol_of_atoms": 2.19, "density_g_per_cm3": 5.03, "volume_Å3_per_atom": 17.75, "magnetic_order": "none", "dimensions_of_bonding": 3, "is_polar": false, "nearest_neighbours_Å": {"Ti–Si": 2.59, "Zr–Si": 2.77}, "neighbours": {"Zr": "3 Si (2 at 2.77 and 1 at 2.95 Å), 10 Ti (4 at 3.03, 4 at 3.13 and 2 at 3.51 Å) and 2 Zr at 3.51 Å", "Ti": "3 Si (2 at 2.59 and 1 at 2.66 Å), 6 Ti (3 at 2.92 to 2.93 and 3 at 3.30 to 3.51 Å) and 5 Zr (2 at 3.03, 2 at 3.13 and 1 at 3.51 Å)", "Si": "6 Ti (4 at 2.59 and 2 at 2.66 Å) and 3 Zr (2 at 2.77 and 1 at 2.95 Å)"}, "shortest_distances_of_other_pairs_Å": {"Si–Si": 3.51}, "lowest_mixture_of_other_formulas": [{"formula": "ZrTiSi", "space_group": "P-62m", "share_of_atoms": 0.75, "formation_energy_eV_per_atom": -0.842, "structure_is_from": "OQMD"}, {"formula": "Ti", "share_of_atoms": 0.25}], "energy_above_that_mixture_meV_per_atom": 83}, "structure": {"cell": {"a": 3.507, "b": 10.197, "c": 7.941}, "sites": [["Zr", "4c", 0, 0.0562, 0.25], ["Ti", "8f", 0, 0.3605, 0.0424], ["Si", "4c", 0, 0.7669, 0.25]], "relaxed_in": "r²SCAN", "before_relaxation": {"source": "a calculated one from the Alexandria database", "space_group": "Cmcm", "cell": {"a": 3.519, "b": 10.179, "c": 7.943}, "sites": [["Zr", "4c", 0, 0.0561, 0.25], ["Ti", "8f", 0, 0.3611, 0.0414], ["Si", "4c", 0, 0.7678, 0.25]]}}, "notes_on_the_results": {"notes": ["No lower state came from starting with parallel or opposed spins."]}, "run_times": {"relaxation_and_ground_state": ["The learned potential PET-MAD, first guess at the structure, which DFT may not use (8 atoms): 11 s on 4 vCPUs (Intel Xeon).", "r²SCAN single point, 14 runs (8 atoms): from 8 s (240 k-points, light settings) to 31 s (240 k-points, spin-polarised, light settings) on 4 vCPUs, summing to 4.0 min.", "r²SCAN single point, 4 runs (16 atoms, spin-polarised, light settings): from 6 s to 19 s (both of those: 120 k-points) on 16 vCPUs, summing to 49 s.", "r²SCAN relaxation (8 atoms, 288 k-points, 6 steps): 10 s on 16 vCPUs (AMD EPYC).", "r²SCAN single point with band energies (8 atoms, 324 k-points, bands at 274 k-points): 8 s on 16 vCPUs (AMD EPYC).", "Together these used 35 vCPU-minutes."]}}